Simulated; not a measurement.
{"formula": "K3Ac2BiS6", "space_group": "C2/m", "property": "band gap", "method": {"name": "HSE06, without phonons or spin–orbit coupling, but for the values that name the coupling", "program": "dft", "known_error": "In our tests on 56 compounds of Tl, Pb or Bi, HSE06 without spin–orbit coupling missed the measured gap by 0.5 eV on average, and was usually too wide."}, "notes": ["HSE06's band edges were sought on its k-mesh, at points where the ground state's bands lie at or near their edges, and where its own levels pointed to a narrower gap. So a place that symmetry doesn't fix is usually taken from those bands, and is only rough.", "The change that spin–orbit coupling makes to the gap is from HSE06 made self-consistent with it.", "In our tests on 16 gaps under 4 eV, HSE06 with the coupling was 0.2 eV narrower than measured on average, and it can be 1 eV narrower in an ionic crystal.", "Coordinates of k are in the reciprocal axes of the conventional cell."], "values": {"band_gap_eV": 3.81, "gap_type": "indirect", "valence_top_at": "near k = (0.27, 0, 0.17)", "conduction_bottom_at": "zone-boundary point k = (0.5, 0.5, −0.5)", "least_direct_gap_eV": 3.96, "least_direct_gap_at": "near k = (0, 0.8, 0)", "band_gap_with_spin_orbit_eV": 3.17, "least_direct_gap_with_spin_orbit_eV": 3.21}, "structure": {"cell": {"a": 7.462, "b": 12.924, "c": 7.721, "beta": 108.79}, "sites": [["K", "2a", 0, 0, 0], ["K", "4g", 0, 0.3349, 0], ["Bi", "2d", 0, 0.5, 0.5], ["Ac", "4h", 0, 0.1668, 0.5], ["S", "4i", 0.2503, 0, 0.716], ["S", "8j", 0.2333, 0.3391, 0.7174]], "relaxed_in": "r²SCAN+rVV10", "starting_structure": "a calculated one from the Alexandria database"}, "ground_state": {"method": "r²SCAN+rVV10", "program": "dft", "energy_above_hull_meV_per_atom": 3, "band_gap_eV": 3.32, "band_gap_with_spin_orbit_eV": 2.75, "magnetic_order": "none"}, "run_times": {"this_property": ["HSE06 single point with band energies, 2 runs (12 atoms): 21 s (18 k-points, bands at 5 k-points) and 25 s (3×3×3 k-mesh, bands at 9 k-points) on 16 vCPUs (AMD EPYC).", "HSE06+SOC single point with band energies (12 atoms, 18 k-points, bands at 5 k-points): 17 min on 32 vCPUs (AMD EPYC).", "Together these used 9.2 vCPU-hours."]}}